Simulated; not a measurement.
{"formula": "Li2CrSnF6", "space_group": "P1", "property": "effective masses", "method": {"name": "r²SCAN+U without spin–orbit coupling or phonons, as the bare bands' conductivity masses, averaged over each edge's carriers at 300 K", "program": "The DFT code and BoltzTraP2 26.3.1"}, "notes": ["A carrier's mass is the harmonic mean over directions.", "The distance to the next band is the least at one k-point, among the states within 0.1 eV of the edge.", "The moments are held in their order, which a real crystal may have lost at 300 K. Another order, even of nearly the same energy, can halve or double a heavy mass.", "Values are capped at 50 mₑ. A heavier mass is only rough, and the interpolation's noise can make it far too light.", "These masses can depend strongly on the U, and with the same U two codes differed by a quarter in one of our tests. Real carriers in such a crystal may hop as small polarons, which are left out.", "The remaining notes are on the crystal's structure and ground state.", "In our tests on five chlorides and bromides, the gap in r²SCAN with a U was up to 1.5 eV too narrow. We have tested no fluoride, whose gap may be several eV too narrow.", "r²SCAN+U can choose the wrong magnetic order, or give one to a crystal that really has none."], "caution": "Some of these results are doubtful; see the notes after them.", "values": {"electron_mass_mₑ": 2.7, "electron_masses_by_direction_mₑ": {"at 22° from c": 1.6, "at 17° from b": 3.9, "at 22° from the normal to the bc plane": 4.3}, "electron_density_of_states_mass_mₑ": 2.4, "effective_density_of_conduction_states_at_300_K_per_cm3": 9.5e+19, "distance_to_the_next_conduction_band_of_its_spin_eV": 0.19, "hole_mass_mₑ": "over 50", "hole_masses_by_direction_mₑ": {"at 10° from a": 25, "at 11° from c": "over 50", "at 6° from the normal to the ac plane": "over 50"}, "hole_density_of_states_mass_mₑ": 24, "effective_density_of_valence_states_at_300_K_per_cm3": 3e+21, "distance_to_the_next_valence_band_of_its_spin_eV": 0.45}, "structure": {"cell": {"a": 5.295, "b": 5.508, "c": 5.358, "alpha": 113.29, "beta": 90.14, "gamma": 112.15}, "sites": [["Li", "1a", 0, 0, 0], ["Li", "1a", 0.5379, 0.0152, 0.5027], ["Cr", "1a", 0.8305, 0.5947, 0.3717], ["Sn", "1a", 0.2965, 0.5758, 0.8244], ["F", "1a", 0.0192, 0.3761, 0.1204], ["F", "1a", 0.2306, -0.1118, 0.6948], ["F", "1a", 0.2927, 0.9248, 0.1793], ["F", "1a", 0.702, 0.8449, 0.6695], ["F", "1a", 0.7326, 0.779, 0.1562], ["F", "1a", 0.819, 0.3851, 0.6032]], "relaxed_in": "r²SCAN+U (U = 1 eV on Cr)", "starting_structure": "a calculated one from the Alexandria database"}, "ground_state": {"method": "r²SCAN+U", "program": "dft", "energy_above_hull_meV_per_atom": 119, "magnetic_order": "antiferromagnetic"}, "notes_on_the_results": {"notes": ["Holes: 24.6 mₑ at 10° from a, 140 at 11° from c and 180 at 6° from the normal to the ac plane, with a harmonic mean of 56. Their density-of-states mass, with all bands and valleys, is 24.1 mₑ. At the edge's own wavevector, the next band of its spin lies 0.50 eV lower. Among the states within 0.1 eV of the edge, that vertical distance falls to about 0.45 eV.", "The magnetic cell is twice as large as the crystal's primitive cell. That folds the bands, so the next band can be the same one, brought from another wavevector.", "The remaining notes are on the crystal's structure and ground state.", "The crystal's relaxation moved far from the starting structure."], "on_the_method": {"known_error": "We have no test on magnets or on bands as narrow as its holes', whose masses depend strongly on the functional and the U, and whose real carriers often hop as small polarons."}}, "run_times": {"this_property": ["r²SCAN+U single point with band energies, 6 runs (20 atoms, 147 k-points, spin-polarised): from 32 s (bands at 114 k-points) to 2.2 min (bands at 320 k-points) on 16 vCPUs (Intel Xeon), summing to 7.8 min.", "BoltzTraP2, band interpolation and Boltzmann transport (20 atoms, 8 bands, 363 irreducible k-points): 8 s on 4 vCPUs (AMD EPYC).", "Together these used 2.1 vCPU-hours."]}}